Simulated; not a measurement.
{"formula": "La3CuGeSe7", "space_group": "P6_3", "property": "self-trapping of a carrier as a small polaron", "of": {"carrier": "hole"}, "method": {"name": "r²SCAN+rVV10 supercell at one k-point, searched from several distortions in PBEsol, with the carrier's self-interaction avoided by taking its energy from an orbital of the distorted, neutral cell and its forces from a run with a twentieth of it, and corrected for the cell's size", "program": "VASP 6.6.1, with our DFT code for the permittivities, and pydefect 0.10.1 for the correction", "known_error": "In 34 cases in oxides and halides, of which only three were free holes, it agreed with measurement on whether a carrier traps itself."}, "notes": ["A starting distortion around a single atom was calculated for Se and Cu, and for no other element.", "Only a few of the crystal's bonds and sites were distorted, so a trap elsewhere isn't ruled out.", "The remaining notes are on the crystal's structure and ground state.", "r²SCAN+rVV10 puts Cu's and Ag's filled d levels too high, so such a compound's gap is typically 0.6 to 1.1 eV too narrow, and can close."], "caution": "Some of these results are doubtful; see the notes after them.", "values": {"trapping_energy_eV": 0.0}, "structure": {"cell": {"a": 10.718, "c": 6.154}, "sites": [["La", "6c", 0.1306, 0.3562, 0], ["Cu", "2a", 0, 0, 0.0274], ["Ge", "2b", "1/3", "2/3", 0.4147], ["Se", "2b", "1/3", "2/3", 0.7924], ["Se", "6c", 0.0926, 0.2524, 0.5165], ["Se", "6c", 0.1006, 0.5797, 0.2644]], "relaxed_in": "r²SCAN+rVV10", "starting_structure": "a measured one from the Crystallography Open Database"}, "ground_state": {"method": "r²SCAN+rVV10", "program": "our DFT code", "energy_above_hull_meV_per_atom": 0, "magnetic_order": "none"}, "notes_on_the_results": {"notes": ["The supercell has 48 atoms, and its images lie 10.7 Å apart. In that cell, at one mean-value k-point, away from Γ, VASP relaxed six starting distortions with PBEsol, in which none bound the hole, and then the likeliest of them with r²SCAN+rVV10. In r²SCAN+rVV10, at that k-point, the undistorted cell's highest filled orbital is 56% on Se, 33% on Cu and 11% on La, counting only what lies within spheres about the atoms.", "No self-trapped hole was found. Held on a single Cu (one with 3 Se neighbours), it costs 0.00 eV more than a free hole at the valence-band top, and is on the verge of spreading out. So the trapping energy is given as 0, though that cost is within this method's error. A large polaron, wider than the cell, isn't ruled out."]}, "run_times": {"this_property": ["Our DFT code, r²SCAN single point (24 atoms, 36 k-points): 44 s on 4 vCPUs (AMD EPYC).", "Our DFT code, r²SCAN single point (24 atoms, 96 k-points): 24 s on 16 vCPUs (AMD EPYC).", "Our DFT code, r²SCAN single point with band energies, 2 runs (24 atoms, 36 k-points): 26 s (bands at 18 k-points) and 40 s (bands at 38 k-points) on 16 vCPUs (AMD EPYC).", "Our DFT code, r²SCAN DFPT Γ-point phonons, permittivity and Born charges with their ground state (24 atoms, 45 k-points, further k-points of its own for the field's response): 3.2 min on 16 vCPUs (AMD EPYC).", "pydefect, finite-size charge corrections, 3 runs: 3 s each on 4 vCPUs (AMD EPYC), summing to 9 s."]}}